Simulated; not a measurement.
{"fragment": "cyclo[C(CH2CH3)CH2CH2CHCH]", "formula": "C7H11", "face": "Rh(211)", "about": "Part of a network of reactions for the thermal atomic layer deposition of Rh on itself. The slab was cut from the crystal at rev-vdW-DF2's lattice (a = 3.811 Å), and is 8.4 Å thick, with its lowest 50% of atoms held. It has (111) terraces three atoms wide, between (100) steps. In rev-vdW-DF2's tests of this slab with Cl, CO and an adatom, a finer k-mesh than the energies' moved an energy of adsorption by up to 0.02 eV (1.3%), a wider cell (where the site was the same) by 0.006 eV (0.4%), and more held layers by 0.03 eV (1.7%), where the percentages are of those energies' mean size. The clean slab has no moment in rev-vdW-DF2, but r²SCAN+rVV10 has a magnetic state that is 2 meV an atom lower, which isn't used.", "method": "Plane-wave PAW DFT. rev-vdW-DF2 made the structures and vibrations, from starts that learned potentials proposed, and r²SCAN+rVV10, optB88-vdW and RPBE are single points on those structures. optB88-vdW is close kin to rev-vdW-DF2, so their agreement shows little, and RPBE has no dispersion, so it binds large fragments too weakly. A star marks what is adsorbed. Each fragment is alone in its cell on a clean face, where a film that grows is crowded and rough. Energies are electronic, with no zero-point energy unless they say so. The slab is Rh72, with its lowest 36 atoms held, in a cell of 1.07 nm² by 25 Å, with a dipole correction. Its k-mesh is 2×2 shifted for structures and 3×3 for energies, which are extrapolated from a Gaussian smearing of 0.2 eV. Each energy had a search for lower electronic states. rev-vdW-DF2's also tested for a magnet, and the other methods have spin only where it found one. Free molecules and solids were relaxed in rev-vdW-DF2 too, in cells and meshes of their own, and each method has one cutoff for them and the slab. Atoms count as bonded within 1.22 times the sum of their covalent radii plus 0.1 Å, and hollows of different stacking aren't told apart. Wavenumbers are with the slab held still, so by the reduced mass the stretch of a bond to one of its atoms is too low, by up to about half where that atom is much the lighter.", "search": "The learned potential PET-MAD relaxed 112 starts, which were made by docking it at random sites. It then tried 96 changes to the lowest. Another learned potential relaxed 144 more starts. DFT relaxed 5 of the proposed structures.", "known_errors": ["Against 9 binding energies of H, O and small molecules on Ru, Rh and Ir, derived from measurements, the mean absolute error was 0.33 eV (29% of the mean size) in rev-vdW-DF2, 0.49 (43%) in r²SCAN+rVV10, 0.33 (29%) in optB88-vdW and 0.29 (25%) in RPBE. In rev-vdW-DF2, all of them were too strong. RPBE's error is mostly that of NH₃ and two alkanes, which it binds too weakly or not at all. In rev-vdW-DF2, 7 differences between them of over 0.2 eV (0.61 on average) were 25% off, and 100% had the right sign. So rev-vdW-DF2 missed our pass mark (0.2 eV and 25%, with differences under 50% off and 85% right in sign). Trends between faces are barely tested. No measured case had a halogen, a precursor or a large ligand, or was on Mo or a compound.", "A random 75 early fragments were searched again, about three times as hard and from another seed. In rev-vdW-DF2 that found a state over 0.1 eV lower (3% of a mean formation energy) in 6 of them, by at most 0.8 eV. The larger ones among them had had about 50 to 65 starts on PET-MAD, where later ones have 112."], "first_starts_that_became_something_else_on_PET-MAD": {"cyclo[C(CH2CH3)CCHCH2CH2]* + H*": 6, "cyclo[C(CH2CH3)CH2CH2CCH]* + H*": 5, "cyclo[C(CH)(CH2CH3)CH2CH2CH]*": 1}, "formation_energy_eV": {"reaction": "7 CH4(g) → cyclo[C(CH2CH3)CH2CH2CHCH]* + 8.5 H2(g)", "rev-vdW-DF2": 4.08, "r²SCAN+rVV10": 4.52, "optB88-vdW": 4.08, "RPBE": 6.58, "range": "2.50 eV, 52% of their mean size (0.44 eV without RPBE)", "signs": "agree"}, "in_rev-vdW-DF2": {"bonded": "H to 1 Rh; C to 1 Rh (×2); C to 2 Rh", "bonds_to_the_slab_Å": {"H2–Rh(s)": [1.96], "C8–Rh(s)": [2.1], "C9–Rh(s)": [2.35, 2.48], "C11–Rh(s)": [2.12]}, "own_bonds_Å": {"C1–C5": 1.53, "C5–C8": 1.52, "C8–C9": 1.46, "C9–C11": 1.44, "C11–C13": 1.52, "C8–C16": 1.54, "C13–C16": 1.55}, "bader_charge_e": -0.04, "bader_charges_e": {"C1": -0.01, "C5": 0.06, "C8": -0.07, "C9": -0.12, "C11": -0.09, "C13": 0.03, "C16": 0.02}, "work_function_eV": {"clean": 5.15, "with_it": 4.17}, "d_band_centre_of_the_bonded_atoms_when_clean_eV": -1.59, "largest_move_of_a_slab_atom_Å": 0.08, "wavenumbers_cm-1": "45 58 72 93 127 171 196 235 296 379 388 424 507 620 712 736 754 792 802 878 901 927 960 976 999 1030 1049 1109 1134 1170 1188 1216 1232 1257 1293 1299 1329 1346 1401 1405 1412 1420 1479 2571 2866 2867 2898 2937 2947 2957 2966 3009 3030 3074", "poses_and_their_eV_above_it_on_the_structures_mesh": [["H to 1 Rh; C to 1 Rh (×2); C to 2 Rh", 0.0], ["C to 1 Rh (×3)", 0.0], ["C to 1 Rh (×2); C to 2 Rh", 0.01], ["C to 1 Rh (×3)", 0.03]], "structure_Å": "C1 0.00 0.00 2.73; H2 -0.77 -0.19 1.92; H3 0.62 0.88 2.48; H4 -0.63 0.26 3.59; C5 0.82 -1.26 2.97; H6 0.19 -2.15 2.84; H7 1.16 -1.26 4.03; C8 2.07 -1.40 2.12; C9 2.70 -2.71 2.04; H10 2.15 -3.62 2.30; C11 4.13 -2.62 2.04; H12 4.74 -3.41 2.50; C13 4.54 -1.16 2.23; H14 5.16 -0.79 1.40; H15 5.15 -1.06 3.14; C16 3.20 -0.38 2.35; H17 3.16 0.48 1.66; H18 3.09 0.04 3.37; Rh(s) -0.39 0.14 0.02; Rh(s) 1.67 -1.62 0.07; Rh(s) 3.81 -3.29 0.06"}, "run_times": ["a search for a fragment's poses with the learned potential PET-MAD (90 atoms): 750 s on 16 vCPUs (AMD EPYC).", "relaxations with a learned potential, and not DFT (90 atoms): 28 s on one shared H100.", "rev-vdW-DF2 relaxation of a slab, 6 runs (72 to 90 atoms): 34 to 430 s each on 16 vCPUs (AMD EPYC, Intel Xeon).", "rev-vdW-DF2 single point on a slab, with a search for lower electronic states, 4 runs (72 to 90 atoms): 25 to 952 s each on 16 vCPUs (AMD EPYC, Intel Xeon).", "r²SCAN+rVV10 single point on a slab, with a search for lower electronic states, 2 runs (72 to 90 atoms): 122 to 223 s each on 16 vCPUs (AMD EPYC).", "optB88-vdW single point on a slab, with a search for lower electronic states, 2 runs (72 to 90 atoms): 38 to 58 s each on 16 vCPUs (AMD EPYC).", "RPBE single point on a slab, with a search for lower electronic states, 2 runs (72 to 90 atoms): 29 to 54 s each on 16 vCPUs (AMD EPYC, Intel Xeon).", "rev-vdW-DF2 force constants of an adsorbate by finite differences in the DFT code, 3 runs (90 atoms): 694 to 861 s each on 16 vCPUs (AMD EPYC, Intel Xeon)."]}